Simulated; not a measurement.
{"reaction": "YF → Y + F", "what": "Loss of F from yttrium monofluoride as a radical, in the gas", "about": "Each species is calculated as one uncharged molecule in vacuum, in its lowest form found, whatever its form in a real solid, liquid or vapour. Molecules are chosen to fill series, and some have never been made.", "series": ["Loss of F from MF as a radical, in the gas", "Loss of X from YX as a radical, in the gas", "Loss of F from YFₙ as a radical, in the gas"], "method": {"program": "Our DFT code, in Gaussian basis sets, with all electrons and scalar relativity (X2C).", "structures": "Shapes, conformers and spins were searched with the learned potential OrbMol-v2. The lowest few of each spin were then relaxed in PBE0-D3(BJ), which also gave the harmonic vibrations. That used x2c-TZVPPall on C and H, and the energies' basis on other atoms.", "energies": "Single points on those structures, each with a search for lower electronic states, in x2c-TZVPPall (quadruple zeta from K on) with added diffuse functions, and with no counterpoise correction. Open shells are unrestricted, and so is a singlet where that lowers it. Each species has the spin that is lowest in ωB97M-V, which is the main method. ωB97M(2) is a double hybrid. Its second-order term can fail badly for a partly filled d shell, above all in the first row.", "CCSD(T)": "On restricted Hartree–Fock orbitals, in x2c-TZVPPall, plus MP2's change on going to x2c-QZVPPall with added diffuse functions. Hf to Hg instead have cc-pwCVTZ-PP and cc-pwCVQZ-PP, with core potentials. The valence is correlated, with any shells just under it, and the rest is frozen. It isn't extrapolated to a complete basis. Where CCSD(T)'s reference wasn't Hartree–Fock's lowest determinant, both runs of MP2 kept that reference, by maximum overlap. ", "ωB97M-V in PySCF": "A repeat in a second code, PySCF, on the same structures, in def2-TZVPPD, which has core potentials beyond Kr and otherwise no relativity.", "thermal_terms": "An ideal gas at 1 bar, of rigid rotors with PBE0-D3(BJ)'s unscaled harmonic vibrations. The entropy of modes under about 100 cm⁻¹ is damped by Grimme's formula. Only one conformer counts, so entropies and free energies of floppy molecules are rough. All the methods share these terms, and the spin–orbit shift.", "charges_and_bond_orders": "Intrinsic charges and spin populations come from our DFT code's own form of intrinsic atomic orbitals, and bond orders are Wiberg–Mayer indices in similar orbitals.", "spin_orbit_coupling": "Only degenerate radicals' first-order lowering is counted, from their PBE0 orbitals, or for a free atom from our DFT code's built-in PBE atom."}, "check_against_measurements": "This reaction counts as unchecked, as the check had too few cases like it. On 30 measured transition metals' bond enthalpies (nearly all to F, Cl or methyl, and none of them to Zr or Hf), ωB97M-V is off by a mean of 18 kJ/mol (4.8%), and passes the marks that were set beforehand.", "check_of_the_search": "Of 139 random reactions that were searched again, with 2.5 times the effort and other random starts, 0 of 263 species and 2 of 32 saddles came out over 4 kJ/mol lower. The largest fall in a barrier was 41 kJ/mol (13%). The reaction enthalpies moved by a mean of 0.1 kJ/mol (0.04%). That leaves out 1 whose repeat hadn't ended.", "doubts": ["Some of these results are doubtful; see the notes after them."], "products_less_reactants": {"enthalpy_at_298_K_kJ_per_mol": {"ωB97M-V": 668.2, "PBE0-D3(BJ)": 652.3, "r²SCAN-D4": 661.7, "ωB97M(2)": 675.2, "CCSD(T)": 672.5, "ωB97M-V in PySCF": 665.5}, "agreement": "The 6 values agree on its sign. They span 23 kJ/mol, or 3% of ωB97M-V's.", "its_parts_kJ_per_mol": {"ωB97M-V electronic energy": 674.1, "spin–orbit shift": -6.3, "PBE0-D3(BJ) zero-point energy": -3.8, "heating to 298 K": 4.1}, "PBE0-D3(BJ)_entropy_at_298_K_J_per_mol_K": 105, "ωB97M-V_Gibbs_energy_at_1_bar_kJ_per_mol": {"298 K": 637, "500 K": 615, "700 K": 592}, "D3(BJ)_dispersion's_part_of_PBE0's_value_kJ_per_mol": 1.5}, "the_broken_bond_in_PBE0-D3(BJ)": {"ligand": "F", "distances_Å": {"Y–F": 1.92}, "bond_order": 0.95, "relaxed_force_constant_N_per_m": 369, "ligand's_intrinsic_charge_e": -0.48, "ligand's_Bader_charge_e": -0.77, "electronic_energy_to_part_the_unrelaxed_fragments_kJ_per_mol": 658, "their_relaxation_afterwards_kJ_per_mol": {"the rest": 0, "the ligand": 0}}, "ceilings_on_the_rate": {"method": "A rough ceiling, as no path was searched: the equilibrium constant, times the rate at which the two products would rejoin if every collision of hard spheres 5 Å across did so, and at most kT/h. A barrier to rejoining, a change of spin or the need to line up makes the real rate lower, perhaps by powers of ten. It's the forward rate alone, in the high-pressure limit, so a small molecule at a reactor's pressure can be far slower, and a surface far faster. The rates aren't checked against measurements, and an error of 10 kJ/mol changes one 8-fold at 300 °C. The methods share their entropies, whose error can be tenfold too, and isn't in the spread.", "200 °C": {"log10_of_the_rate_per_s": {"ωB97M-V": -58.2, "PBE0-D3(BJ)": -56.5, "r²SCAN-D4": -57.5, "ωB97M(2)": -59.0, "CCSD(T)": -58.7}, "spread_across_methods_in_powers_of_ten": 2.5, "in_ωB97M-V": {"set_by": "the products' parting", "ΔH_kJ_per_mol": 671, "log10_of_the_prefactor_of_exp(−ΔH/RT)_per_s": 15.8}}, "300 °C": {"log10_of_the_rate_per_s": {"ωB97M-V": -45.3, "PBE0-D3(BJ)": -43.9, "r²SCAN-D4": -44.7, "ωB97M(2)": -46.0, "CCSD(T)": -45.7}, "spread_across_methods_in_powers_of_ten": 2.1, "in_ωB97M-V": {"set_by": "the products' parting", "ΔH_kJ_per_mol": 672, "log10_of_the_prefactor_of_exp(−ΔH/RT)_per_s": 15.9}}, "400 °C": {"log10_of_the_rate_per_s": {"ωB97M-V": -36.3, "PBE0-D3(BJ)": -35.0, "r²SCAN-D4": -35.7, "ωB97M(2)": -36.8, "CCSD(T)": -36.6}, "spread_across_methods_in_powers_of_ten": 1.8, "in_ωB97M-V": {"set_by": "the products' parting", "ΔH_kJ_per_mol": 673, "log10_of_the_prefactor_of_exp(−ΔH/RT)_per_s": 16.0}}}, "species": [{"species": "YF", "name": "yttrium monofluoride", "formula": "FY", "spin": "singlet", "spins_tried": ["singlet", "triplet"], "starts_relaxed": {"by the learned potential": 18, "by DFT, until clearly higher": 2}, "in_PBE0-D3(BJ)": {"bonds_to_the_centre": [{"ligand": "F", "count": 1, "distances_Å": {"Y–F": 1.92}, "bond_order": 0.95, "relaxed_force_constant_N_per_m": 369, "ligand's_intrinsic_charge_e": -0.48}], "centre's_charge_e": {"intrinsic": 0.48, "Bader": 0.77}, "dipole_moment_D": 1.88, "highest_filled_level_eV": -4.76, "orbital_gap_eV": 2.9, "zero_point_energy_kJ_per_mol": 3.8, "entropy_at_298_K_J_per_mol_K": 232, "strongest_harmonic_infrared_bands_[cm⁻¹,km/mol]": [[633, 108]], "atoms_Å": "Y 0.000 0.000 0.000; F 0.273 0.640 1.790"}}, {"species": "Y", "name": "yttrium atom", "formula": "Y", "spin": "doublet", "⟨S²⟩_in_ωB97M-V": 0.761, "spins_tried": ["doublet", "quartet"], "in_PBE0-D3(BJ)": {"centre's_intrinsic_spin_population": 1.0, "dipole_moment_D": 0.0, "highest_filled_level_eV": -3.98, "orbital_gap_eV": 2.64, "zero_point_energy_kJ_per_mol": 0.0, "entropy_at_298_K_J_per_mol_K": 179, "atoms_Å": "Y 0.000 0.000 0.000"}}, {"species": "F", "name": "fluorine atom", "formula": "F", "smiles": "[F]", "spin": "doublet", "⟨S²⟩_in_ωB97M-V": 0.752}], "notes_on_the_results": {"doubts": ["Our DFT code warned of Y in CCSD(T) (reference not lowest), so that method's value is less sure."]}, "run_times": ["search over shapes, conformers and spins, with the learned potential OrbMol-v2 (2 atoms): 8 s on 4 vCPUs (AMD EPYC).", "PBE0-D3(BJ) relaxations and vibrations, in our DFT code, 3 runs (1 to 2 atoms): 4 to 101 s each on 4 vCPUs (AMD EPYC).", "single points in four functionals, with PBE0's charges and bond orders, in our DFT code, 3 runs (1 to 2 atoms): 3 to 119 s each on 4 vCPUs (AMD EPYC, Intel Xeon).", "PBE0 single points without and with spin–orbit coupling, in our DFT code, 3 runs (1 to 2 atoms): 3 to 21 s each on 4 vCPUs (AMD EPYC).", "CCSD(T) in a triple-zeta basis, and MP2 in a quadruple-zeta one, in our DFT code, 4 runs (1 to 2 atoms): 4 to 24 s each on 4 vCPUs (AMD EPYC, Intel Xeon).", "PBE0-D3(BJ) single points of the two unrelaxed fragments, in our DFT code (1 atoms): 11 s on 4 vCPUs (AMD EPYC)."]}